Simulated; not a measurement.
{"material": "amorphous SiO₂/largely crystalline HfO₂ with an oxide layer of 50% Rb and 50% Tb", "family": "dipole layers between amorphous silica and largely crystalline hafnia", "design": {"dopant": "Rb", "codopant": "Tb", "share": 50}, "added_cations_1e14_per_cm2": {"Rb": 3.63, "Tb": 3.63}, "method": "Learned potentials made this structure. NEP89 quenched the two films, and PET-MAD relaxed them, and then, with every mass set to 25 u, melted the middle of the stack at 5000 K, held it at 3200 K for 4.5 ps, cooled it to 1400 K in 9 ps and then to 100 K, and relaxed it. r²SCAN in our DFT code at 500 eV (PAW, Γ point, dipole correction) then relaxed it for up to 12 steps, towards 0.12 eV/Å. Atoms tagged 0 stayed where the potentials put them, and those tagged 2 moved as one body. The undoped stacks' and crystalline oxides' values were calculated beforehand in our DFT code, with the same PAW files. A threshold shift is the vacuum step of a blank, which is the same stack with a layer of HfO₂, less this stack's. The learned potential is poor for open 4f shells, so it melted Y in place of Tb, and only the DFT relaxation tells the two apart. There Tb is trivalent, with its 4f electrons held in the core, so their levels are left out of the gap.", "check_against_measurements": "This method missed its check: for six elements, differences between mean shifts were 0.32 V off, where 0.25 was allowed and predicting no change gives 0.44. That supports a large change's direction, and not its size. The other quantities are unchecked. No measured shift was compared for Rb. No measured shift was compared for Tb.", "limits": "There is no silicon channel, gate metal or fixed charge, and the layer was put at the interface by hand. The potentials have no explicit long-range electrostatics. PET-MAD's energies favour large dipoles more than r²SCAN's do, so it probably exaggerates differences between layers. The slab's free faces can set its gap. The melt's height is fixed by an assumed volume for each oxide, which the added thickness mostly repeats.", "note": "This is one small glass. Its step scatters from glass to glass by 0.6 to 1.2 V, depending on the layer, so only the mean of many is a prediction. A state's shares are as our DFT code divides it among the atoms, and another division would give other shares.", "caution": "Some of these results are doubtful; see the notes after them.", "zero_of_the_shifts": "The blank only adds HfO₂ to HfO₂, which should shift nothing, yet its vacuum step lies 0.26 ± 0.05 V from that of the stack with no layer, for an unknown cause. So the zero of these shifts is unsure by about that much, and those from the blank were mostly more negative than the measured ones.", "threshold_shift_of_all_cells_V": {"mean": -1.155, "standard_error": 0.095, "cells": 125, "mean_from_the_stack_with_no_layer": -0.887}, "r2SCAN": {"vacuum_step_hafnia_less_silica_eV": 0.328, "slab_gap_eV": 3.466, "highest_filled_state_shares": {"O": 0.95, "Si": 0.0, "Hf": 0.05, "Tb": 0.0, "Rb": 0.0}, "lowest_empty_state_shares": {"O": 0.56, "Si": 0.08, "Hf": 0.02, "Tb": 0.25, "Rb": 0.09}, "threshold_shift_V": -1.101, "largest_force_left_eV_per_angstrom": 0.667, "dopants": {"Rb": {"effective_coordination_number": 5.28, "oxygen_bond_angstrom": 2.908, "share_of_its_oxygens_on_Si": 0.67, "share_of_its_oxygens_on_Hf": 0.33}, "Tb": {"effective_coordination_number": 4.75, "oxygen_bond_angstrom": 2.234, "share_of_its_oxygens_on_Si": 0.42, "share_of_its_oxygens_on_Hf": 0.58}}, "Si_O_Si_bridges": 44, "oxygens_on_one_Si": 8, "O_O_bonds": 0}, "structure_from_the_learned_potentials": {"cell_angstrom": [10.5, 10.5, 29.0], "elements": "O O O O O O Si O O O O Si O Si O O O O O O Si Si O O O Si O O Si Si O O Si O O O Si Si O O O Si O Si O Si O O O O O Si Si Si O O Si Si O Si O Si O Si O O O Si O O O Si O O O Hf O O O Hf Hf Hf O O O Hf Hf O O O O O O O O O O O Hf O O Hf O Hf O Hf O O Hf Hf O O Hf O O Hf Hf Hf O O O O O Hf Hf Hf O O O O O O Hf O O O Hf Hf O O Hf Hf O O Tb O O O Rb Rb O Rb O O Rb Tb Tb O Tb O", "tags": "1000110101101101010001000110101111010011010010111001100011011011001000101211222212112122121222211111122121122121211221122221211112122112111222121111111111111111", "positions_angstrom": [[9.456, 9.925, 13.648], [0.661, 9.747, 7.996], [6.392, 0.08, 5.731], [7.056, 6.276, 7.621], [9.954, 1.218, 11.264], [6.738, 4.385, 9.559], [3.548, 4.322, 8.242], [0.984, 1.134, 13.38], [1.014, 5.761, 5.373], [7.823, 2.32, 12.031], [5.054, 8.505, 12.666], [2.032, 4.522, 5.672], [2.054, 1.641, 10.943], [7.373, 9.393, 9.602], [0.21, 8.219, 5.878], [8.623, 2.103, 9.3], [8.786, 9.761, 6.72], [3.716, 5.434, 9.398], [6.623, 9.384, 8.145], [3.448, 2.837, 8.89], [7.683, 5.137, 8.551], [2.46, 0.19, 10.323], [4.848, 4.446, 7.273], [6.923, 8.059, 5.795], [3.56, 4.6, 5.02], [10.369, 6.181, 9.337], [3.241, 7.559, 10.968], [0.083, 6.417, 7.784], [0.116, 9.102, 9.41], [8.781, 2.547, 7.745], [3.562, 10.106, 11.343], [0.39, 6.037, 12.499], [7.705, 2.214, 13.72], [1.095, 9.833, 10.473], [0.452, 0.403, 5.617], [0.672, 3.463, 12.155], [10.4, 6.648, 6.174], [6.131, 1.59, 6.298], [0.771, 5.044, 10.065], [6.508, 8.268, 10.375], [1.228, 3.154, 5.223], [1.166, 4.935, 11.661], [7.602, 1.926, 6.857], [0.953, 1.858, 6.184], [0.361, 7.599, 9.957], [5.069, 4.354, 5.666], [8.803, 5.938, 9.536], [7.358, 0.242, 10.57], [2.818, 5.052, 11.778], [2.431, 1.623, 6.793], [10.278, 2.245, 7.238], [0.781, 1.865, 11.949], [8.439, 1.479, 10.768], [3.51, 1.493, 7.986], [5.62, 2.829, 5.346], [5.017, 1.381, 7.452], [6.125, 7.557, 11.782], [3.777, 6.035, 10.884], [8.871, 6.285, 5.688], [3.481, 8.688, 12.136], [8.998, 9.231, 9.473], [7.275, 6.494, 6.029], [5.302, 6.152, 11.509], [10.279, 0.638, 14.422], [2.263, 4.556, 7.284], [8.531, 4.134, 7.613], [7.432, 7.563, 12.691], [10.399, 9.663, 6.55], [6.222, 5.468, 5.274], [3.064, 0.186, 8.795], [0.346, 0.302, 15.856], [7.186, 9.444, 6.61], [9.089, 1.27, 18.283], [4.028, 10.18, 23.968], [5.728, 9.387, 18.312], [9.336, 7.983, 19.849], [9.265, 2.533, 21.966], [7.524, 7.74, 23.922], [7.53, 10.182, 23.971], [5.776, 3.781, 23.55], [5.784, 2.74, 19.84], [7.527, 1.122, 22.445], [2.5, 1.418, 18.259], [7.478, 1.325, 20.298], [4.026, 2.487, 23.917], [0.708, 5.334, 18.36], [4.031, 6.367, 22.444], [9.278, 0.003, 22.157], [2.371, 8.568, 13.266], [4.025, 4.93, 23.976], [4.012, 9.13, 20.206], [2.271, 2.527, 21.965], [0.531, 4.927, 23.98], [9.272, 7.781, 21.965], [5.78, 0.004, 22.153], [7.801, 5.787, 16.51], [5.695, 4.125, 18.23], [9.37, 6.597, 18.351], [2.243, 2.718, 19.787], [7.518, 6.602, 20.246], [7.49, 3.864, 20.084], [5.78, 9.032, 23.542], [5.773, 2.53, 21.962], [4.052, 5.31, 18.823], [7.526, 4.932, 23.98], [9.243, 2.676, 19.758], [5.689, 6.619, 18.37], [0.521, 2.485, 23.921], [9.274, 3.782, 23.555], [5.775, 7.999, 19.852], [5.779, 5.251, 22.16], [4.045, 1.357, 20.336], [7.527, 6.37, 22.45], [4.021, 6.625, 20.348], [5.769, 1.361, 18.296], [2.281, 9.029, 23.543], [0.531, 6.364, 22.448], [7.464, 0.035, 18.678], [4.051, 3.865, 20.209], [2.287, 7.776, 21.958], [7.52, 2.488, 23.923], [4.035, 7.738, 23.916], [9.279, 5.254, 22.168], [2.232, 8.042, 19.806], [4.027, 1.118, 22.443], [8.73, 7.607, 16.53], [0.566, 6.636, 20.286], [7.559, 9.138, 20.123], [0.533, 1.425, 20.224], [0.536, 7.735, 23.915], [10.145, 7.579, 15.201], [2.279, 5.249, 22.158], [9.278, 9.033, 23.548], [2.477, 4.137, 18.24], [8.971, 9.117, 17.984], [0.529, 10.176, 23.974], [7.42, 5.32, 18.588], [4.048, 0.056, 18.776], [7.296, 8.689, 15.756], [2.276, 0.001, 22.154], [0.526, 1.117, 22.447], [2.277, 3.78, 23.55], [7.367, 3.63, 14.358], [5.78, 7.779, 21.958], [0.239, 8.032, 13.275], [0.366, 5.004, 16.462], [0.49, 9.134, 19.79], [0.458, 3.871, 19.75], [3.029, 7.842, 15.921], [4.838, 2.631, 15.923], [6.66, 1.034, 14.004], [8.173, 5.032, 12.019], [8.921, 3.922, 18.075], [9.208, 1.93, 14.428], [5.142, 2.854, 11.158], [9.059, 4.078, 15.949], [7.256, 9.442, 13.889], [2.364, 6.628, 18.315], [0.582, 0.15, 18.121], [2.518, 9.338, 18.142]]}, "structure_after_r2SCAN": {"cell_angstrom": [10.5, 10.5, 29.0], "elements": "O O O O O O Si O O O O Si O Si O O O O O O Si Si O O O Si O O Si Si O O Si O O O Si Si O O O Si O Si O Si O O O O O Si Si Si O O Si Si O Si O Si O Si O O O Si O O O Si O O O Hf O O O Hf Hf Hf O O O Hf Hf O O O O O O O O O O O Hf O O Hf O Hf O Hf O O Hf Hf O O Hf O O Hf Hf Hf O O O O O Hf Hf Hf O O O O O O Hf O O O Hf Hf O O Hf Hf O O Tb O O O Rb Rb O Rb O O Rb Tb Tb O Tb O", "tags": "1000110101101101010001000110101111010011010010111001100011011011001000101211222212112122121222211111122121122121211221122221211112122112111222121111111111111111", "positions_angstrom": [[9.62, 9.798, 13.419], [0.661, 9.747, 7.996], [6.392, 0.08, 5.731], [7.056, 6.276, 7.621], [9.962, 1.216, 11.234], [6.726, 4.377, 9.538], [3.548, 4.322, 8.242], [0.991, 1.158, 13.375], [1.014, 5.761, 5.373], [7.752, 2.197, 11.97], [5.131, 8.407, 12.627], [2.032, 4.522, 5.672], [2.083, 1.612, 10.956], [7.395, 9.318, 9.582], [0.21, 8.219, 5.878], [8.622, 2.085, 9.285], [8.786, 9.761, 6.72], [3.678, 5.451, 9.374], [6.623, 9.384, 8.145], [3.448, 2.837, 8.89], [7.683, 5.137, 8.551], [2.483, 0.154, 10.341], [4.848, 4.446, 7.273], [6.923, 8.059, 5.795], [3.56, 4.6, 5.02], [10.368, 6.176, 9.339], [3.225, 7.525, 11.016], [0.083, 6.417, 7.784], [0.136, 9.076, 9.413], [8.781, 2.547, 7.745], [3.574, 10.052, 11.367], [0.465, 6.027, 12.513], [7.572, 1.883, 13.61], [1.107, 9.824, 10.464], [0.452, 0.403, 5.617], [0.662, 3.448, 12.131], [10.4, 6.648, 6.174], [6.131, 1.59, 6.298], [0.762, 5.029, 10.061], [6.529, 8.18, 10.325], [1.228, 3.154, 5.223], [1.184, 4.91, 11.647], [7.602, 1.926, 6.857], [0.953, 1.858, 6.184], [0.405, 7.577, 9.942], [5.069, 4.354, 5.666], [8.803, 5.923, 9.547], [7.385, 0.169, 10.506], [2.831, 4.986, 11.754], [2.431, 1.623, 6.793], [10.278, 2.245, 7.238], [0.786, 1.85, 11.925], [8.439, 1.405, 10.724], [3.51, 1.493, 7.986], [5.62, 2.829, 5.346], [5.017, 1.381, 7.452], [6.14, 7.445, 11.716], [3.759, 6.01, 10.876], [8.871, 6.285, 5.688], [3.549, 8.64, 12.192], [9.014, 9.147, 9.436], [7.275, 6.494, 6.029], [5.288, 6.06, 11.458], [10.27, 0.527, 14.302], [2.263, 4.556, 7.284], [8.531, 4.134, 7.613], [7.449, 7.313, 12.588], [10.399, 9.663, 6.55], [6.222, 5.468, 5.274], [3.064, 0.186, 8.795], [0.204, 0.056, 15.743], [7.186, 9.444, 6.61], [8.669, 0.841, 18.205], [3.601, 9.763, 23.903], [5.296, 8.962, 18.238], [8.913, 7.578, 19.799], [8.837, 2.117, 21.902], [7.097, 7.323, 23.858], [7.103, 9.766, 23.906], [5.348, 3.364, 23.486], [5.344, 2.326, 19.789], [7.1, 0.706, 22.381], [2.087, 1.024, 18.217], [7.054, 0.915, 20.226], [3.598, 2.07, 23.853], [0.314, 4.976, 18.32], [3.603, 5.951, 22.38], [8.85, -0.413, 22.092], [2.515, 8.516, 13.381], [3.598, 4.514, 23.911], [3.6, 8.734, 20.159], [1.843, 2.11, 21.9], [0.103, 4.51, 23.916], [8.845, 7.364, 21.9], [5.352, -0.412, 22.088], [7.288, 5.357, 16.46], [5.259, 3.715, 18.187], [8.881, 6.168, 18.318], [1.804, 2.319, 19.732], [7.068, 6.192, 20.193], [7.058, 3.448, 20.044], [5.353, 8.616, 23.478], [5.346, 2.114, 21.898], [3.613, 4.902, 18.765], [7.098, 4.515, 23.915], [8.82, 2.248, 19.695], [5.263, 6.226, 18.29], [0.093, 2.068, 23.856], [8.847, 3.365, 23.49], [5.349, 7.59, 19.808], [5.352, 4.835, 22.096], [3.628, 0.961, 20.278], [7.1, 5.954, 22.386], [3.606, 6.222, 20.277], [5.351, 0.948, 18.229], [1.854, 8.612, 23.478], [0.104, 5.948, 22.383], [7.043, -0.368, 18.622], [3.608, 3.466, 20.15], [1.859, 7.36, 21.894], [7.093, 2.072, 23.858], [3.607, 7.321, 23.851], [8.851, 4.838, 22.103], [1.833, 7.641, 19.729], [3.6, 0.702, 22.378], [8.189, 7.178, 16.528], [0.146, 6.226, 20.192], [7.131, 8.729, 20.06], [0.106, 1.018, 20.146], [0.108, 7.319, 23.85], [9.289, 7.49, 14.928], [1.852, 4.832, 22.093], [8.851, 8.617, 23.483], [2.025, 3.736, 18.175], [8.518, 8.697, 17.907], [0.101, 9.759, 23.909], [6.989, 4.887, 18.568], [3.622, -0.346, 18.726], [6.724, 8.255, 15.78], [1.848, -0.416, 22.09], [0.099, 0.7, 22.383], [1.849, 3.364, 23.486], [7.03, 3.22, 14.288], [5.353, 7.363, 21.894], [0.361, 7.916, 13.504], [-0.117, 4.811, 16.401], [0.069, 8.713, 19.696], [0.013, 3.468, 19.659], [4.143, 7.612, 16.041], [4.618, 2.281, 15.854], [6.718, 0.547, 13.818], [8.285, 4.862, 12.09], [8.46, 3.482, 18.015], [9.105, 1.738, 14.322], [5.144, 2.898, 11.176], [8.656, 3.705, 15.922], [7.526, 9.02, 13.966], [1.973, 6.232, 18.25], [0.207, -0.252, 18.053], [2.143, 8.925, 18.073]]}, "notes_on_the_results": {"known_limit": "Where our DFT code holds a lanthanide's 4f shell in the core, it uses pslibrary's PAW files with an added f projector. That projector was set by agreement with VASP, so a repeat in VASP isn't wholly independent. "}, "run_times": ["melt and quench of 2 cells with the learned potential PET-MAD, 64 runs (160 atoms): 2,003 to 4,885 s each on 4 vCPUs (AMD EPYC, Intel Xeon).", "r²SCAN relaxation in our DFT code, 125 runs (160 atoms): 117 to 984 s each on 16 vCPUs (AMD EPYC, Intel Xeon).", "HSE06 single point in our DFT code, 4 runs (160 atoms): 508 to 634 s each on 16 vCPUs (AMD EPYC)."]}